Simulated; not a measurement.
{"series": "Loss of NHMe from Sc(NHMe)Z2 as a radical, in the gas", "what_changes": "the ligand Z, which stays", "about": "These values are gathered from the members' own records, and the series may have further members that aren't given here. A pair of members is compared in the methods that have both. The methods disagree on it if two put it in opposite orders, each by more than any stated margin, and it's otherwise too close to tell if one is within that margin. Signs are counted likewise. A percentage is null where the mean size is within the margin. Agreement between methods doesn't show that they're right.", "quantities": [{"quantity": "the reaction's enthalpy at 298 K, in kJ/mol", "methods_and_checks": ["Single points, in Gaussian bases, on PBE0-D3(BJ) structures, with shared vibrational and spin–orbit terms. CCSD(T) is in a triple-zeta basis, with MP2's correction to quadruple zeta. A member may never have been made. The check that follows covers only the members that are marked as within it. On 30 measured transition metals' bond enthalpies (nearly all to F, Cl or methyl, and none of them to Zr or Hf), ωB97M-V is off by a mean of 18 kJ/mol (4.8%), and passes the marks that were set beforehand."], "members": [{"member": "ScCp2(NHMe) (Z = Cp)", "ωB97M-V": 351.6, "PBE0-D3(BJ)": 341.4, "r²SCAN-D4": 345.1, "ωB97M(2)": 371.3, "CCSD(T)": 374.8}, {"member": "ScCl2(NHMe) (Z = Cl)", "ωB97M-V": 387.7, "PBE0-D3(BJ)": 383.7, "r²SCAN-D4": 382.5, "ωB97M(2)": 398.3, "CCSD(T)": 406.5}, {"member": "Sc(NHMe)3 (Z = NHMe, methylamido)", "ωB97M-V": 389.9, "PBE0-D3(BJ)": 373.0, "r²SCAN-D4": 368.9, "ωB97M(2)": 384.8, "CCSD(T)": 396.7}], "agreement": {"margin": 4.0, "all methods": {"on_each_member's_sign": {"agree": 3, "disagree": 0}, "on_each_pair's_order": {"agree": 2, "disagree": 0, "too_close_to_tell": 1}}, "PBE0-D3(BJ) against ωB97M-V": {"on_each_member's_sign": {"agree": 3, "disagree": 0}, "on_each_pair's_order": {"agree": 2, "disagree": 0, "too_close_to_tell": 1}, "mean_difference": -10.4, "mean_absolute_difference_as_percent_of_the_mean_size": 2.8, "mean_absolute_difference_in_changes_between_members_as_percent_of_their_mean_size": 33.7}, "r²SCAN-D4 against ωB97M-V": {"on_each_member's_sign": {"agree": 3, "disagree": 0}, "on_each_pair's_order": {"agree": 2, "disagree": 0, "too_close_to_tell": 1}, "mean_difference": -10.9, "mean_absolute_difference_as_percent_of_the_mean_size": 2.9, "mean_absolute_difference_in_changes_between_members_as_percent_of_their_mean_size": 41.3}, "ωB97M(2) against ωB97M-V": {"on_each_member's_sign": {"agree": 3, "disagree": 0}, "on_each_pair's_order": {"agree": 2, "disagree": 0, "too_close_to_tell": 1}, "mean_difference": 8.4, "mean_absolute_difference_as_percent_of_the_mean_size": 3.1, "mean_absolute_difference_in_changes_between_members_as_percent_of_their_mean_size": 64.8}, "CCSD(T) against ωB97M-V": {"on_each_member's_sign": {"agree": 3, "disagree": 0}, "on_each_pair's_order": {"agree": 2, "disagree": 0, "too_close_to_tell": 1}, "mean_difference": 16.3, "mean_absolute_difference_as_percent_of_the_mean_size": 4.3, "mean_absolute_difference_in_changes_between_members_as_percent_of_their_mean_size": 42.8}}}, {"quantity": "the length of the bond that breaks, in Å", "methods_and_checks": ["Relaxed in PBE0-D3(BJ), in the DFT code. On 33 measured gas-phase bond lengths, PBE0-D3(BJ) is off by a mean of 0.009 Å (0.5%), and passes the marks that were set beforehand."], "members": [{"member": "ScCp2(NHMe) (Z = Cp)", "PBE0-D3(BJ)": 2.005}, {"member": "ScCl2(NHMe) (Z = Cl)", "PBE0-D3(BJ)": 1.935}, {"member": "Sc(NHMe)3 (Z = NHMe, methylamido)", "PBE0-D3(BJ)": 1.997}]}]}